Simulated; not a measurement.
{"formula": "C18H10ClN3O3", "space_group": "P-1", "property": "orbital make-up of the electronic states", "method": {"name": "r²SCAN+rVV10, with Löwdin's projections of the states", "program": "our DFT code", "known_error": "In our tests on 61 crystals, our DFT code and VASP agreed within 0.05 eV on a centre and 1 point on a share nine times in ten, but another choice of orbitals often changes a share by 10 to 60% of itself, and typically moves a centre by 0.1 eV, or by 0.3 for an early metal's d and 0.7 for a metal's p."}, "notes": ["Our DFT code projects the states on free atoms' orbitals, made orthogonal by Löwdin's method, and our own script averages over energy, so counts and shares are approximate.", "A shell's centre is the mean energy of the middle 80% of its filled states, over all its element's atoms, and its marks are the means around their 10% and 90% points. Its count includes its share of the bonds, so a formally empty shell has one too.", "Energies are from the valence-band top, and states are counted down to −12 eV. A shell may have gaps between its marks, so its centre is a mean and needn't be a level. Weight in a distant band can pull a mark far out, and the centre too.", "The shares of the highest filled and the lowest empty state are means over any states that are degenerate with them. Those within 0.3 eV can differ, since a flatter band nearby can outweigh that state.", "The rest of the states lies in shells that aren't named, such as most elements' outer s, or in no orbital, as between the atoms.", "The remaining notes are on the crystal's structure and ground state.", "In a crystal of molecules, the gap in r²SCAN+rVV10 was typically 35 to 45% narrower than by G₀W₀ in our tests."], "caution": "Some of these results are doubtful; see the notes after them.", "structure": {"cell": {"a": 7.391, "b": 8.433, "c": 12.601, "alpha": 72.03, "beta": 87.98, "gamma": 82.68}, "sites": [["C", "2i", 0.0376, 0.0099, 0.3429], ["C", "2i", 0.1604, 0.98, 0.1263], ["C", "2i", 0.1906, 0.2556, 0.2715], ["C", "2i", 0.2077, 0.453, 0.5242], ["C", "2i", 0.2142, 0.072, 0.3031], ["C", "2i", 0.2146, 0.4492, 0.635], ["C", "2i", 0.2735, 0.5824, 0.4403], ["C", "2i", 0.2916, 0.5742, 0.6622], ["C", "2i", 0.3027, 0.0007, 0.2078], ["C", "2i", 0.335, 0.7235, 0.9432], ["C", "2i", 0.3497, 0.7069, 0.4679], ["C", "2i", 0.3511, 0.1594, 0.0229], ["C", "2i", 0.3606, 0.7019, 0.5791], ["C", "2i", 0.4086, 0.677, 0.0501], ["C", "2i", 0.4162, 0.8285, 0.851], ["C", "2i", 0.4273, 0.8465, 0.3808], ["C", "2i", 0.4239, 0.115, 0.1303], ["C", "2i", 0.4321, 0.2631, 0.9318], ["H", "2i", 0.1175, 0.0946, 0.9546], ["H", "2i", 0.148, 0.3559, 0.5027], ["H", "2i", 0.1573, 0.3503, 0.6992], ["H", "2i", 0.2649, 0.5862, 0.354], ["H", "2i", 0.2963, 0.5728, 0.7483], ["H", "2i", 0.3391, 0.5968, 0.1192], ["H", "2i", 0.3539, 0.8652, 0.769], ["H", "2i", 0.3769, 0.2943, 0.8485], ["H", "2i", 0.422, 0.7989, 0.5996], ["H", "2i", 0.4258, 0.1565, 0.6091], ["O", "2i", 0.0386, 0.8903, 0.1533], ["O", "2i", 0.3505, 0.0107, 0.3857], ["O", "2i", 0.3866, 0.8436, 0.2719], ["N", "2i", 0.1004, 0.0344, 0.6235], ["N", "2i", 0.1732, 0.4, 0.2465], ["N", "2i", 0.197, 0.0793, 0.0235], ["Cl", "2i", 0.134, 0.6485, 0.925]], "relaxed_in": "r²SCAN+rVV10", "starting_structure": "a measured one from the Crystallography Open Database"}, "values": {"filled_shells": {"C 2p": {"electrons_per_atom": 2.6, "centre_eV": -5.29, "lower_mark_eV": -10.0, "upper_mark_eV": -1.3}, "H 1s": {"electrons_per_atom": 0.7, "centre_eV": -5.99, "lower_mark_eV": -9.8, "upper_mark_eV": -2.9}, "O 2p": {"electrons_per_atom": 4.4, "centre_eV": -4.61, "lower_mark_eV": -9.0, "upper_mark_eV": -1.8}, "N 2p": {"electrons_per_atom": 3.5, "centre_eV": -4.6, "lower_mark_eV": -8.9, "upper_mark_eV": -2.6}, "Cl 3p": {"electrons_per_atom": 5.1, "centre_eV": -3.44, "lower_mark_eV": -6.8, "upper_mark_eV": -1.8}}, "shares_within_0.3_eV_of_the_valence_band_top_percent": {"C 2p": 62, "N 2p": 16, "Cl 3p": 14, "O 2p": 7, "the rest": 1}, "shares_within_0.3_eV_of_the_conduction_band_bottom_percent": {"C 2p": 71, "O 2p": 12, "N 2p": 7, "the rest": 8}, "shares_of_the_highest_filled_state_percent": {"C 2p": 59, "Cl 3p": 18, "N 2p": 16, "O 2p": 6, "the rest": 1}, "shares_of_the_lowest_empty_state_percent": {"C 2p": 68, "O 2p": 17, "N 2p": 6, "the rest": 9}}, "ground_state": {"method": "r²SCAN+rVV10", "program": "our DFT code", "energy_above_hull_meV_per_atom": 366, "magnetic_order": "none"}, "notes_on_the_results": {"notes": ["What a shell has below the lowest energy that is counted, as in the 2s bands of N, O and F, is left out, so its count can be short. That limit may run through a band here, so the marks and centres of C 2p may depend on it."]}, "run_times": {"this_property": ["Our DFT code, r²SCAN+rVV10 single point with density of states (70 atoms, 48 k-points, 280-point k-mesh for the density of states): 2.5 min on 16 vCPUs (AMD EPYC)."]}}